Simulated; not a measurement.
{"material": "amorphous Al₆₆Nb₂₇Hf₇ oxide", "nominal_atomic_percent": {"Al": 23.53, "Hf": 2.5, "Nb": 9.63, "O": 64.35}, "how_its_cells_were_made": "The learned potential PET-MAD-S 1.6 cooled 6 melts of about 100 atoms (starting temperature 3500 to 3700 K) at 77 to 81 K/ps, with its pressure corrected to DFT's, to 45% of their starting temperature, and then to 300 K in a few ps. VASP, in r²SCAN+rVV10 without spin, then relaxed each glass's atoms and volume at 0 K. Springs kept the hot anions from pairing. So fast a quench leaves more disorder than a real glass has, and the composition may really crystallise or unmix.", "cells": 6, "density": {"method": "The volume that VASP's r²SCAN+rVV10 gave after the learned potential's quench.", "known_error": "It was 4% from the measured density (root mean square) in 45 oxide glasses and dense films.", "g_per_cm3": 4.39}, "thermal_conductivity": {"method": "Calculated by the harmonic theory of Allen and Feldman, in r²SCAN+rVV10 without spin, by our plane-wave PAW DFT code. That relaxed each cell's atoms again at its volume, to 0.003 eV/Å, and found its force constants by perturbation theory, at 500 eV and Γ. They were interpolated to 4×4×4 wavevectors, with the long-ranged forces of the Born charges. A mode's diffusivity sums its couplings to the others by the heat flux, and we gave that sum's delta function a Gaussian's standard deviation of 1.3 to 1.4 meV, which is four spacings of the lower half of the modes. The modes have Bose–Einstein statistics, and the structure is frozen at every temperature. Anharmonicity, the long free paths of sound waves, any electrons' heat and a film's interfaces are left out.", "known_error": "It usually reads low, and it failed its check on films. For about 55 bulk oxide glasses at room temperature, it gave a median 0.8 of the measured value, and 0.65 to 1.1 for eight in ten. About a quarter of those were measured as diffusivities, which we multiplied by our own heat capacities. For 19 oxide and nitride films the median was 0.8 too, but that range was 0.5 to 1.6, and it predicted the changes between one laboratory's films no better than assuming none. In–Zn and In–Ga–Zn oxides read 0.45 to 0.75, and no oxide of Hf or Zr could be checked. Other temperatures are nearly unchecked, and the cold values can be much lower still, as Si₃N₄'s was at 100 K.", "numerical_tests": "In tests on three to fourteen oxide cells each, other k-points, a higher cutoff or HSE06 moved the value at 300 K by under 2%. Twice the atoms moved Al₂O₃'s by 2%, and SiO₂'s by −1 ± 8%. VASP's force constants, with our own sum, agreed within 3% in two cells.", "cautions": ["Some of these results are doubtful; see the notes after them."], "at_300_k_w_per_m_k": 1.13, "its_standard_error_over_the_cells": 0.02, "by_cell_at_300_k_w_per_m_k": {"1": 1.2, "2": 1.06, "3": 1.1, "4": 1.1, "5": 1.18, "6": 1.16}, "thermal_diffusivity_at_300_k_mm2_per_s": 0.457, "by_temperature_w_per_m_k": {"100 K": 0.459, "150 K": 0.703, "200 K": 0.891, "250 K": 1.03, "300 K": 1.13, "400 K": 1.27, "500 K": 1.35, "600 K": 1.39}, "notes_on_the_results": {"cautions": ["In cells 1, 3 and 6, some interpolated modes away from Γ are imaginary, and are left out.", "In cell 3, halving or doubling the Gaussian changes the value at 100 K by 14%."]}}, "minimum_thermal_conductivity": {"method": "Cahill and Pohl's formula, for comparison, with the speeds of sound from Voigt's averages of VASP's r²SCAN+rVV10 elastic constants. For those a learned potential proposed how the ions follow a strain.", "known_error": "For about 75 oxides and nitrides, the value at 300 K was a median 1.0 times the measured one, and 0.7 to 1.6 for eight in ten. Such cells' Young's moduli average about a fifth under the measured ones, so the speeds are probably a tenth low.", "longitudinal_and_transverse_speeds_km_per_s": [6.3, 3.4], "at_300_k_w_per_m_k": 1.2, "at_high_temperature_w_per_m_k": 1.4}, "thermodynamics": {"method": "Our harmonic sums over the same r²SCAN+rVV10 modes of our DFT code, at constant volume.", "known_error": "They weren't checked against measurements. They leave out anharmonicity, expansion, the glass transition and the configurational entropy.", "heat_capacity_j_per_g_k": {"100 K": 0.185, "150 K": 0.309, "200 K": 0.415, "250 K": 0.5, "300 K": 0.566, "400 K": 0.655, "500 K": 0.708, "600 K": 0.741}, "vibrational_entropy_at_300_k_j_per_k_and_mole_of_atoms": 15.3, "zero_point_energy_mev_per_atom": 83.2}, "vibrations": {"method": "Our sums over the same harmonic r²SCAN+rVV10 modes and Allen–Feldman diffusivities of our DFT code, with the cells pooled. A participation ratio is 1 where all atoms share a mode's energy equally.", "known_error": "They weren't checked against measurements. In four cells of various glasses, VASP's wavenumbers agreed within about 5 cm⁻¹ (root mean square). So small a cell describes the lowest band poorly, and overstates a localised mode's participation ratio.", "columns": ["per cent of the modes", "their mean diffusivity in mm²/s", "per cent of the conductivity at 300 K", "their mean participation ratio at Γ", "per cent of the infrared intensity at Γ, by the Born charges of every cell"], "by_wavenumber_per_cm": {"0 to 100": [4.3, 0.867, 11.9, 0.22, 0.7], "100 to 200": [12.7, 0.524, 20.5, 0.35, 3.3], "200 to 300": [15.5, 0.509, 22.4, 0.47, 9.1], "300 to 400": [14.6, 0.451, 16.8, 0.47, 13.1], "400 to 500": [13.1, 0.392, 11.4, 0.43, 14.8], "500 to 600": [12.3, 0.338, 7.8, 0.38, 18.0], "600 to 700": [9.5, 0.29, 4.2, 0.32, 18.5], "700 to 800": [8.3, 0.283, 2.8, 0.26, 12.3], "800 to 900": [6.4, 0.276, 1.7, 0.22, 6.8], "900 to 1000": [3.1, 0.224, 0.5, 0.1, 3.2], "1000 to 1100": [0.2, 0.099, 0.0, 0.03, 0.2]}}, "dielectric_response": {"method": "Perturbation theory in r²SCAN+rVV10 by our DFT code, on a shifted 2×2×2 mesh, with the ions' part from the harmonic modes at Γ. One soft mode can dominate that part in a cell, so these are medians over every cell.", "known_error": "These weren't themselves checked against measurements. In 356 oxide cells both constants were a median 2% above those of a method in VASP, whose static constant erred by about 25% against measured oxides. That one was 1.6 to 1.8 times too high for five of nine films with much La or Zr, and only 0.4 to 0.6 of the four highest measured constants, those of Nb₂O₅, SrTa₂O₆, LaLuO₃ and a bismuth borate.", "electronic_dielectric_constant": 3.69, "static_dielectric_constant": 15.3, "mean_born_charges_e": {"Al": 3.05, "Hf": 4.98, "Nb": 5.38, "O": -2.12}}, "run_times": ["r²SCAN+rVV10 relaxation, perturbation theory with a field and Allen–Feldman sums in our DFT code, 6 runs (98 to 104 atoms): 382 to 560 s each on 16 vCPUs (AMD EPYC)."]}